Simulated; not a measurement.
{"formula": "Sr2ZnP2", "space_group": "Cmc2_1", "property": "point defect", "of": {"defect": "O on P's site", "site": ["P", "4a", 0, 0.4385, 0.7982]}, "method": {"name": "r²SCAN+rVV10 supercell at one k-point, searched from several starting structures in PBEsol, corrected for its size, and set against HSE06's band edges", "program": "VASP 6.6.1, with our DFT code for the band edges and the permittivity, and pydefect 0.10.1 for the correction"}, "notes": ["Charges from +1 to −1 were calculated, in a supercell of 50 atoms whose images lie 11.1 Å apart. There, at one mean-value k-point, away from Γ, VASP relaxed 13 defect structures with PBEsol, and then, with r²SCAN+rVV10, the best at each charge that the defect held. A relaxation stops, often at its first step in the second functional, once it is predicted to gain under 4 meV more in the first or 8 meV in the second, and that gain is counted. One that runs out of steps may have up to 50 meV left. The size correction (after Kumagai and Oba) uses a static permittivity of 14.3 to 18.2 by axis. Of two sites it is on the one that is lowest at a charge of +1, by 0.29 eV in PBEsol. Its other charges were started only there, and on another site its levels may differ.", "O₂ is taken as no richer than at 1000 K and 1 bar, and all else is at 0 K.", "Only the nearest neighbours are listed, so longer bonds may be left out.", "The remaining notes are on the crystal's structure and ground state.", "The gap in r²SCAN+rVV10 is typically 20 to 30% too narrow, by our tests."], "caution": "Some of these results are doubtful; see the notes after them.", "structure": {"cell": {"a": 4.197, "b": 16.093, "c": 7.395}, "sites": [["Sr", "4a", 0, 0.0348, 0], ["Sr", "4a", 0, 0.2064, 0.3281], ["Zn", "4a", 0, 0.4054, 0.1412], ["P", "4a", 0, 0.165, 0.7215], ["P", "4a", 0, 0.4385, 0.7982]], "relaxed_in": "r²SCAN+rVV10", "starting_structure": "a calculated one from the Alexandria database"}, "values": {"host_band_gap_eV": 1.54, "stable_charges": null, "transition_levels": [{"charges": "+1/0", "above_valence_band_eV": null, "below_conduction_band_eV": null}, {"charges": "0/-1", "above_valence_band_eV": null, "below_conduction_band_eV": null}], "formation_energy_with_fermi_level_at_valence_band_top_eV": {"+1": 0.62, "0": null, "-1": 3.3}, "formation_energy_with_fermi_level_in_mid_gap_eV": null, "growth_for_these_energies": {"favours_the_defect": "most", "chemical_potentials_from_elements_at_0_K_eV": {"O": -4.56, "P": -1.21}, "in_equilibrium_with": ["solid Sr₄Zn₅₁ from the Materials Project", "solid SrZn₂P₂ from the Materials Project", "solid SrO from the Materials Project"]}, "unpaired_electrons": {"+1": 0, "0": 1, "-1": 0}}, "ground_state": {"method": "r²SCAN+rVV10", "program": "our DFT code", "energy_above_hull_meV_per_atom": 0, "magnetic_order": "none"}, "notes_on_the_results": {"notes": ["Aligned by the mean electrostatic potential, HSE06's valence-band top lies 0.28 eV below r²SCAN+rVV10's, and its conduction-band bottom 0.13 eV above r²SCAN+rVV10's, whose gap is 1.13 eV with the supercell's settings. Unless it is said below, a deep level stays put while those edges move, so its depth changes by that edge's shift.", "At a charge of +1, it has 1 Zn at 2.08 Å and 4 Sr at 2.57 to 2.64 Å, where P had 2 Zn at 2.59 to 2.77 Å and 6 Sr at 3.01 to 3.15 Å (of which 2 Sr are now 3.96 to 4.00 Å away and 1 Zn is now 3.81 Å away), and lies 0.9 Å off the site. At a charge of −1, it has 1 Zn at 1.98 Å and 4 Sr at 2.50 to 2.67 Å, where P had 2 Zn at 2.59 to 2.77 Å and 6 Sr at 3.01 to 3.15 Å (of which 2 Sr are now 4.13 to 4.17 Å away and 1 Zn is now 3.49 Å away), and lies 1.1 Å off the site. At a charge of 0 the defect has the localised electron. 30% of its orbital is on one Zn, with 17% in all on two P and 7% on one O nearby. The Zn's 3 bonds to P, of 2.34 to 2.47 Å, lengthen by between 0.07 and 0.19 Å. The Zn moves 0.44 Å relative to those neighbours.", "The following capture's numbers are only for information, and aren't settled, since the energy of one of its two charges isn't. At a charge of 0 the defect can capture a hole from the valence-band top, which frees 1.28 eV. The atoms then move, by 4.2 amu^½ Å in mass-weighted distance, and give 0.59 eV to phonons, so the emission peaks at 0.69 eV. Of that relaxation, 0.11 eV is the correction for the cell's size, mostly for the ions' polarisation beyond it. The motion and its forces are only those within the cell. By the forces that set off that motion, the phonons' mean energy is 24 meV, and so the Huang–Rhys factor is 25. That makes the band 0.28 eV wide at half its height in the cold, and 0.43 eV at 300 K. The two states' parabolas cross 0.20 eV up, which is the classical barrier to capture without light. Any error in HSE06's gap passes into these energies.", "At a charge of 0 the electron is loosely trapped. In our tests such ones came out up to 1.1 eV deeper than in HSE06, so that charge's energy and levels aren't settled. That charge may be the lowest in mid-gap, so the energy there isn't settled.", "These numbers aren't settled, and are only for information. The charges that came out stable are +1, 0 and −1. With the Fermi level at the valence-band top, the formation energy came out at 1.90 eV at a charge of 0. A localised carrier's energy is from an orbital of the distorted cell without it, and moves with its band edge from r²SCAN to HSE06. Counted from the valence-band top, the runs put the level (+1/0) at 1.28 eV and the level (0/−1) at 1.40 eV. In mid-gap the formation energy came out at 1.39 eV."], "on_the_method": {"known_error": "Twenty donors' levels were 0.15 eV from measured ones on average, but the seven deeper than 0.1 eV were 0.4 off and the worst 1.4; formation energies were 0.5 eV off for Schottky and Frenkel pairs, nearly all in halides, and a like calculation of neutral oxygen vacancies was 0.8 eV off."}}, "run_times": {"this_property": ["Our DFT code, r²SCAN single point, 2 runs (10 atoms): 15 s (160 k-points) and 18 s (48 k-points) on 4 vCPUs (AMD EPYC).", "Our DFT code, r²SCAN single point with band energies, 2 runs (10 atoms, 48 k-points): 11 s (bands at 8 k-points) and 24 s (bands at 66 k-points) on 4 vCPUs (AMD EPYC).", "Our DFT code, HSE06 single point (10 atoms, 80 k-points): 48 s on 16 vCPUs (AMD EPYC).", "Our DFT code, r²SCAN single point with band energies (10 atoms, 80 k-points, bands at 4 k-points): 19 s on 4 vCPUs (Intel Xeon).", "Our DFT code, r²SCAN DFPT Γ-point phonons, permittivity and Born charges with their ground state (10 atoms, 120 k-points, 540-point k-mesh for the density and further k-points of its own for the field's response): 68 s on 16 vCPUs (AMD EPYC).", "pydefect, finite-size charge corrections, 17 runs: 2 to 3 s each on 4 vCPUs, summing to 37 s.", "Its runs, timed or not, include those on the perfect crystal, and any on an element, but not those behind its hull of competing phases."]}}